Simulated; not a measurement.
{"step": "Mo((CH3)3CN)2(N(CH3)2)2* → Mo((CH3)3CN)(N(CH3)2)2* + (CH3)3CN*", "covered_by": "N(CH3)2*, 4 in the cell, or 2.4 a nm²", "face": "tetragonal MoSi₂(112)", "about": "Part of a network of reactions for the thermal atomic layer deposition of MoSi2 on itself. The slab was cut from the crystal at rev-vdW-DF2's lattice (a = 3.215, c = 7.867 Å), and is 8.3 Å thick, with its lowest 57% of atoms held and Si outermost. In rev-vdW-DF2 it had the lowest surface energy of 19 endings of 9 low-index faces that aren't polar, each in its smallest cell, at chemical potentials midway between those of the film's equilibria with its two neighbouring solids. In rev-vdW-DF2's tests of this slab with Cl, CO and an adatom, a finer k-mesh than the energies' moved an energy of adsorption by up to 0.02 eV (1.8%), a wider cell (where the site was the same) by 0.03 eV (2.3%), and more held layers by 0.09 eV (7.4%), where the percentages are of those energies' mean size. Its outer atoms shift off their symmetric places, in patterns that lie within 0.02 eV a cell of one another. The film is taken to be this form of the crystal, though it may grow in another, or be amorphous.", "method": "Plane-wave PAW DFT in our DFT code. rev-vdW-DF2 made the structures and vibrations, from starts that learned potentials proposed, and r²SCAN+rVV10, optB88-vdW and RPBE are single points on those structures. optB88-vdW is close kin to rev-vdW-DF2, so their agreement shows little. RPBE has no dispersion, so it binds large fragments too weakly, to the slab and to each other. A star marks what is adsorbed. Energies are electronic, with no zero-point energy unless they say so. PET-MAD ran with D3 dispersion. The slab is Mo32Si80, with its lowest 64 atoms held, in a cell of 1.65 nm² by 27.5 Å, with a dipole correction. Its k-mesh is 2×2 shifted for structures and 2×2 shifted for energies, which are extrapolated from a Gaussian smearing of 0.2 eV. Each energy had a search for lower electronic states. rev-vdW-DF2's also tested for a magnet, and the other methods have spin only where it found one. In a bond or a structure the slab's atoms are marked (s) and the layer's (l), and z is from the slab's highest atom under the layer alone. Atoms count as bonded within 1.22 times the sum of their covalent radii plus 0.1 Å, and hollows of different stacking aren't told apart. Wavenumbers are with the slab held still, so by the reduced mass the stretch of a bond to one of its atoms is too low, by up to about half where that atom is much the lighter. The layer is held still too, so the stretch of a heavy atom's bond to one of its light atoms can be several times too low. The layer's copies are spectators, and whatever the equation names is added to them. Every structure has that same count, which stay whole on the slab but are arranged anew, and its energy is taken against the layer alone, as its own search arranged it, which needn't be the lowest way. What is added can squeeze the spectators into the rest of a small cell, which can cost more than on a wide face at this coverage. Only a metal atom that is added, bare or in a complex, may bond to spectators, and not if one of its ligands is their like. Any other bond to one counts as another species, and so as another step. Whether such a layer would form, or last at a process's temperature, isn't tested here. Each reactant and product is at its lowest found, in a cell of its own with the whole layer. But Mo((CH3)3CN)2(N(CH3)2)2* was sought by landing the free molecule, so a lower form may lie behind a barrier. A path may pass through such a form, and the values still count from the given one.", "the_layer_alone_in_rev-vdW-DF2": {"copies_by_their_bonds": {"N to 1 Si": 4}}, "search": "The learned potential PET-MAD began 18 scans and 40 guesses with the bonds half made, tried tops in 112 further arrangements of the spectators, and refined the lowest. DFT tried 3 of its lowest paths, and a lower one may exist. Moves between sites, of the spectators too, are taken to be faster than the step.", "known_errors": ["Against 15 barriers of small molecules on Ru, Rh, Ir and NiAl, derived from measurements (three are those of functionals that match molecular beams, one of them RPBE), the mean absolute error was 0.41 eV (46% of the mean size) in rev-vdW-DF2, 0.50 (55%) in r²SCAN+rVV10, 0.35 (39%) in optB88-vdW and 0.16 (18%) in RPBE. On average rev-vdW-DF2 put the 7 from the gas 0.56 eV (77%) too low, the 5 splittings on the surface 0.29 eV (31%) too low and the 3 recombinations 0.28 eV (22%) too high. In rev-vdW-DF2, 29 differences between them of over 0.2 eV (0.87 on average) were 58% off, and 86% had the right sign. So rev-vdW-DF2 missed our pass mark (0.2 eV and 25%, with differences under 50% off and 85% right in sign). RPBE met it. Trends between faces are barely tested. No measured case had a halogen, a precursor or a large ligand, or was on Mo or a silicide.", "In all 26 whole reactions that were checked against tabulated enthalpies (of metal halides, carbonyls and RuO₄), all four methods put the way from the gaseous precursor to the film too far uphill, by a mean 1.6 to 1.9 eV a molecule (47% to 57% of the mean size). Their spread doesn't show this error, and how it's shared among the steps is unknown.", "That check is of clean faces. Among spectators only two values were checked, water's binding among O on Ru and CO's barrier to burning among O on Rh (with 0.44 of a layer, against the measured 0.5), and the mean absolute error was 0.18 eV (20% of the mean size) in rev-vdW-DF2, 0.33 (37%) in r²SCAN+rVV10, 0.18 (21%) in optB88-vdW and 0.27 (30%) in RPBE. These are too few for a pass.", "A lower arrangement may exist. A fragment that is no step's reactant has seldom had such a start.", "It found one for 1 of the 2 that had none.", "In 14 random cases with no spin in the narrower cells, VASP's r²SCAN+rVV10 gave the saddles' heights over their two ends within 0.008 eV of this program's on average (1.0% of their mean size), and 0.04 eV at worst."], "outcome": "The top is a saddle that was converged on DFT's forces, with a negative curvature along its mode. DFT relaxations from its two sides gave the structures before and after it. Those could stop at 0.05 eV/Å, so either may be a shelf and no true minimum.", "top_above_the_reactants_eV": {"covered": {"r²SCAN+rVV10": 2.21, "optB88-vdW": 1.97, "RPBE": 2.62}}, "top_above_the_free_molecule_eV": {"covered": {"r²SCAN+rVV10": -0.46, "optB88-vdW": -0.5, "RPBE": 4.57, "signs": "differ, but only by RPBE's"}}, "entrance": "PET-MAD pressed the molecule through the layer onto the slab and lifted it off in several ways, and DFT relaxed only the highest point of the lowest one or two, with the height of its centre held and springs that keep its bonds from stretching far, which can raise it. A point whose layer then moved by over 0.8 Å is passed over, so the easiest way in may be lower. It lay 5.7 Å from the slab, and at -0.15 eV against the free molecule in rev-vdW-DF2. So no clear barrier over the gas was seen, but the potential may hide one further in. The layer moved by up to 0.8 Å in that relaxation, so a point further in may lie higher.", "rates": {"about": "By transition-state theory, at kT/h over the highest in free energy of the top and the two sides, with no tunnelling, diffusion or count of equivalent paths. Where two fragments meet, a constant is per site, and is to be multiplied by both coverages. The adsorbate's atoms vibrate harmonically on a rigid slab, with imaginary modes and those under 50 cm⁻¹ raised to that, which understates the entropy of what is loosely bound. They leave out the layer's own vibrations and the entropy of its arrangements. The products apart have no energy here, so no rise to them is counted.", "°C": [200, 300, 400], "forward": {"rev-vdW-DF2_zero_point_change_to_the_top_eV": -0.02, "rev-vdW-DF2_prefactor_over_the_top_at_300_°C_per_s": "1.1e+12", "log10_rate_constant_per_s": {"rev-vdW-DF2": [-10.1, -6.2, -3.5], "r²SCAN+rVV10": [-11.3, -7.2, -4.3], "optB88-vdW": [-8.7, -5.1, -2.5], "RPBE": [-15.6, -10.8, -7.4], "range_without_RPBE": [2.6, 1.8]}}, "from_the_gas": {"about": "Of an ideal gas that is trapped at every collision, and then either leaves or takes this step, on 15 sites a nm². It assumes a free way to where the path begins, which may be a ready hole in the layer, so the real chance may be orders of magnitude lower.", "collisions_per_site_and_s_at_10_Pa": [4500.0, 4100.0, 3700.0], "log10_chance_per_collision_if_the_way_in_is_free": {"rev-vdW-DF2": [-12.0, -11.9, -11.8], "r²SCAN+rVV10": [-7.9, -8.5, -8.9], "optB88-vdW": [-7.6, -8.3, -8.7], "RPBE": [-61.6, -52.8, -46.6], "range": [54.0, 44.5, 37.9], "range_without_RPBE": [4.4, 3.6, 3.1]}}}, "in_rev-vdW-DF2": {"apart": {"Mo((CH3)3CN)2(N(CH3)2)2*": "Mo to 1 Mo and 1 Si; N to 1 Si (×2)"}, "along_the_path": {"before": {"eV_against_the_top_on_the_structures_mesh": -1.64, "parting_Mo1–N29_Å": 1.95, "bonded": "Mo to 1 Mo and 3 Si; N to 1 Si (×3)"}, "top": {"eV_against_the_top_on_the_structures_mesh": 0.0, "parting_Mo1–N29_Å": 3.48, "bonded": "Mo to 1 Mo and 3 Si; N to 1 Si (×3)"}, "after": {"eV_against_the_top_on_the_structures_mesh": -0.84, "parting_Mo1–N29_Å": 4.37, "bonded": "Mo to 1 Mo and 3 Si; N to 1 Mo and 2 Si; N to 1 Si (×2)"}}, "at_the_top": {"bonds_to_the_slab_Å": {"Mo1–Si(s)": [2.48, 2.75, 3.03], "Mo1–Mo(s)": [3.01], "N29–Si(s)": [1.68], "N34–Si(s)": [1.84], "N43–Si(s)": [1.85]}, "own_bonds_Å": {"C2–C6": 1.54, "C6–C7": 1.54, "C6–C11": 1.54, "Mo1–N15": 1.77, "C6–N15": 1.45, "C16–C20": 1.54, "C20–C21": 1.54, "C20–C25": 1.55, "C20–N29": 1.45, "Mo1–N34": 2.29, "C30–N34": 1.48, "N34–C35": 1.48, "Mo1–N43": 2.23, "C39–N43": 1.48, "N43–C44": 1.47}, "bader_charge_e": -1.85, "bader_charges_e": {"C2": 0.03, "C6": 0.38, "C7": 0.03, "C11": 0.03, "N15": -0.99, "C16": 0.02, "C20": 0.42, "C21": -0.0, "C25": 0.02, "N29": -1.51, "C30": 0.26, "N34": -1.37, "C35": 0.29, "C39": 0.29, "N43": -1.35, "C44": 0.29}, "work_function_eV": {"the_layer_alone": 3.87, "with_it": 3.4}, "wavenumbers_cm-1": "130i 65 69 72 81 94 98 105 120 129 132 144 168 172 184 189 198 211 225 239 246 254 258 267 271 277 284 294 296 298 305 313 317 323 324 351 370 373 375 432 448 459 464 506 531 542 547 554 574 782 787 877 886 894 897 897 912 928 929 1003 1006 1007 1008 1016 1024 1038 1067 1070 1094 1110 1118 1132 1134 1153 1181 1181 1183 1184 1191 1206 1211 1322 1327 1334 1337 1355 1366 1376 1386 1401 1409 1411 1412 1417 1420 1422 1426 1427 1429 1430 1432 1434 1436 1438 1441 1446 1448 1449 1453 1461 1465 2903 2905 2912 2918 2932 2940 2943 2949 2950 2956 2963 2972 2980 2986 2988 2994 3004 3008 3009 3017 3019 3022 3024 3029 3031 3037 3046 3053 3060 3094", "to_the_nearest_spectators_Å": ["H32–H(l) 1.89", "H4–H(l) 2.21", "H38–N(l) 2.36"]}}, "notes": ["Mo((CH3)3CN)2(N(CH3)2)2* is bound differently on the clean face (Mo to 1 Mo and 2 Si; N to 1 Si (×2)), so the two faces' values are of unlike states.", "The clean face's top is no saddle.", "In RPBE the reactant lies above the free molecule at this structure, so barriers and rates from that state mean little there."], "notes_on_the_results": {"doubts": ["The top, with the layer, moves an atom of the slab by about 0.83 Å, so it doesn't simply lie on the face as that was cut."]}, "run_times": ["a search for a fragment's layers with the learned potential PET-MAD (229 atoms): 10,271 s on 16 vCPUs (AMD EPYC).", "anneals by molecular dynamics, and relaxations with a learned potential, and not DFT (148 atoms): 136 s on one shared H100.", "relaxations with a learned potential, and not DFT (148 atoms): 2 s on one shared H100.", "rev-vdW-DF2 relaxation of a slab in our DFT code, 5 runs (148 atoms): 259 to 589 s each on 16 vCPUs (AMD EPYC, Intel Xeon).", "rev-vdW-DF2 single point on a slab in our DFT code, with a search for lower electronic states, 4 runs (148 to 195 atoms): 38 to 767 s each on 16 vCPUs (AMD EPYC, Intel Xeon).", "a search for a fragment's poses with the learned potential PET-MAD (159 atoms): 3,012 s on 16 vCPUs (AMD EPYC).", "a search for a step's saddles with the learned potential PET-MAD, 2 runs (159 to 195 atoms): 4,824 to 4,918 s each on 16 vCPUs (Intel Xeon).", "a search for a fragment's poses among spectators with the learned potential PET-MAD (195 atoms): 3,075 s on 16 vCPUs (Intel Xeon).", "rev-vdW-DF2 search for a saddle and its ends in our DFT code, with the learned potential PET-MAD choosing the steps (195 atoms): 18,218 s on 16 vCPUs (Intel Xeon).", "r²SCAN+rVV10 single point on a slab in our DFT code, with a search for lower electronic states, 2 runs (148 to 195 atoms): 154 to 348 s each on 16 vCPUs (AMD EPYC, Intel Xeon).", "optB88-vdW single point on a slab in our DFT code, with a search for lower electronic states, 2 runs (148 to 195 atoms): 48 to 137 s each on 16 vCPUs (AMD EPYC, Intel Xeon).", "RPBE single point on a slab in our DFT code, with a search for lower electronic states, 2 runs (148 to 195 atoms): 45 to 46 s each on 16 vCPUs (AMD EPYC, Intel Xeon).", "rev-vdW-DF2 force constants of an adsorbate by finite differences in our DFT code, 8 runs (195 atoms): 1,322 to 6,253 s each on 16 vCPUs (AMD EPYC, Intel Xeon)."]}